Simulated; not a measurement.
{"formula": "Ga3VO7", "space_group": "R3m", "property": "band gap", "method": {"name": "HSE06, without phonons or spin–orbit coupling, but for the values that name the coupling", "program": "dft", "known_error": "In our tests on 35 oxides of early transition metals to which it gave over 4 eV, HSE06's gap was always wider than the measured one, mostly an edge of absorption, by 1.0 eV on average."}, "notes": ["HSE06's band edges were sought on its k-mesh, at points where the ground state's bands lie at or near their edges, and where its own levels pointed to a narrower gap. So a place that symmetry doesn't fix is usually taken from those bands, and is only rough.", "Coordinates of k are in the reciprocal axes of the conventional cell."], "structure": {"cell": {"a": 8.073, "c": 6.94}, "sites": [["Ga", "9b", 0.1253, 0.8747, 0], ["V", "3a", 0, 0, 0.5941], ["O", "3a", 0, 0, 0.8522], ["O", "9b", 0.2031, 0.7969, 0.7739], ["O", "9b", 0.2201, 0.7799, 0.1872]], "relaxed_in": "r²SCAN", "starting_structure": "a calculated one, made by putting other elements into a structure from the Materials Project or the Crystallography Open Database and relaxing it with the learned potential PET-OMat"}, "values": {"band_gap_eV": 5.0, "gap_type": "indirect, but nearly direct", "valence_top_at": "zone-boundary point k = (0.5, 0, 0.5)", "conduction_bottom_at": "near k = (0, 0.01, 0.53)", "least_direct_gap_eV": 5.01, "least_direct_gap_at": "zone-boundary point k = (0.5, 0, 0.5)", "band_gap_with_spin_orbit_eV": 4.99}, "ground_state": {"method": "r²SCAN", "program": "dft", "energy_above_hull_meV_per_atom": 22, "band_gap_eV": 3.72, "magnetic_order": "none"}, "notes_on_the_results": {"notes": ["The gap with spin–orbit coupling is HSE06's, less the 0.01 eV that the coupling takes from the gap in r²SCAN on this structure."]}, "run_times": {"this_property": ["HSE06 single point with band energies (11 atoms, 54 k-points, bands at 3 k-points): 32 s on 16 vCPUs (AMD EPYC).", "r²SCAN+SOC single point with band energies (11 atoms, 100 k-points, with a search for the band edges): 50 s on 16 vCPUs (AMD EPYC).", "Together these used 22 vCPU-minutes.", "Of these, the runs added for a study of the band edges with spin–orbit coupling used 13 vCPU-minutes."]}}